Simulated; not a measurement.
{"formula": "K5TcO4Cl2", "space_group": "Amm2", "property": "orbital make-up of the electronic states", "method": {"name": "r²SCAN, with Löwdin's projections of the states", "program": "our DFT code", "known_error": "In our tests on 61 crystals, our DFT code and VASP agreed within 0.05 eV on a centre and 1 point on a share nine times in ten, but another choice of orbitals often changes a share by 10 to 60% of itself, and typically moves a centre by 0.1 eV, or by 0.3 for an early metal's d and 0.7 for a metal's p."}, "notes": ["Our DFT code projects the states on free atoms' orbitals, made orthogonal by Löwdin's method, and our own script averages over energy, so counts and shares are approximate.", "A shell's centre is the mean energy of the middle 80% of its filled states, over all its element's atoms, and its marks are the means around their 10% and 90% points. Its count includes its share of the bonds, so a formally empty shell has one too.", "What a shell has below the lowest energy that is counted, as in the 2s bands of N, O and F, is left out, so its count can be short.", "Energies are from the valence-band top, and states are counted down to −12 eV, or −17 for K 3p. A shell may have gaps between its marks, so its centre is a mean and needn't be a level. Weight in a distant band can pull a mark far out, and the centre too.", "The shares of the highest filled and the lowest empty state are means over any states that are degenerate with them. Those within 0.3 eV can differ, since a flatter band nearby can outweigh that state.", "The rest of the states lies in shells that aren't named, such as most elements' outer s, or in no orbital, as between the atoms. At the lowest empty state it is so large that the named shells are a poor description. Most metals' empty p shells aren't projected on, so their neighbours' counts and shares take in part of that weight.", "The remaining notes are on the crystal's structure and ground state.", "r²SCAN can choose the wrong magnetic order, or give one to a crystal that really has none."], "caution": "The crystal's structure or ground state is in some doubt; see the notes after the results.", "structure": {"cell": {"a": 8.341, "b": 9.937, "c": 6.604}, "sites": [["K", "2a", 0, 0, 0], ["K", "8f", 0.2931, 0.1837, 0.3918], ["Tc", "2b", 0.5, 0, 0.9017], ["O", "4c", 0.3245, 0, 0.068], ["O", "4e", 0.5, 0.1447, 0.7257], ["Cl", "4d", 0, 0.1976, 0.6561]], "relaxed_in": "r²SCAN", "starting_structure": "a calculated one from the Alexandria database"}, "values": {"filled_shells": {"K 3p": {"electrons_per_atom": 6.0, "centre_eV": -14.72, "lower_mark_eV": -15.0, "upper_mark_eV": -14.3}, "Tc 4d": {"electrons_per_atom": 4.7, "centre_eV": -4.99, "lower_mark_eV": -6.2, "upper_mark_eV": -0.1}, "O 2p": {"electrons_per_atom": 5.0, "centre_eV": -4.24, "lower_mark_eV": -6.0, "upper_mark_eV": -2.6}, "Cl 3p": {"electrons_per_atom": 5.8, "centre_eV": -4.05, "lower_mark_eV": -4.6, "upper_mark_eV": -3.3}}, "shares_within_0.3_eV_of_the_valence_band_top_percent": {"Tc 4d": 50, "O 2p": 45, "the rest": 6}, "shares_within_0.3_eV_of_the_conduction_band_bottom_percent": {"Tc 4d": 56, "O 2p": 29, "the rest": 15}, "shares_of_the_highest_filled_state_percent": {"Tc 4d": 49, "O 2p": 44, "the rest": 7}, "shares_of_the_lowest_empty_state_percent": {"Tc 4d": 36, "O 2p": 18, "the rest": 45}}, "ground_state": {"method": "r²SCAN", "program": "our DFT code", "energy_above_hull_meV_per_atom": 35, "magnetic_order": "antiferromagnetic"}, "notes_on_the_results": {"notes": ["The highest energy at which K 3p holds most of the states is −14.16 eV, and the next band begins 7.95 eV above that.", "The remaining notes are on the crystal's structure and ground state.", "Without a U, the gap in r²SCAN of a compound with moments on an open d shell can be several times too narrow."]}, "run_times": {"this_property": ["Our DFT code, r²SCAN single point with density of states (24 atoms, 45 k-points, 360-point k-mesh for the density of states, spin-polarised): 4.7 min on 16 vCPUs (Intel Xeon)."]}}